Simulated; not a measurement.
{"material": "ZrC on GaAs(001)", "family": "semiconductors under one contact", "design": {"semiconductor": "GaAs", "face": "(001)", "contact": "ZrC"}, "name": "ZrC on GaAs(001)", "semiconductor": "GaAs", "semiconductor_face": "(001)", "contact": "ZrC", "contact_structure": "rock salt", "contact_space_group": "Fm-3m", "spin": "none, so any magnetic order is left out", "terminating_element": null, "segregated_element": null, "method": "Periodic cells of alternating semiconductor and contact, each with two interfaces and its own orientation of the contact, which takes the strain. The learned potential PET-MAD chose each cell's endings and arrangement. Our DFT code then relaxed all but the semiconductor's middle in r²SCAN (PAW, 480 eV). A barrier joins r²SCAN's Fermi level to the bulk's HSE06 band edges through the electrostatic potential in that middle, with spin–orbit coupling in the valence edge. It and the interface energy are means of the cell's two interfaces. The interface energy is against the bulk semiconductor and the strained contact, whose strain energy is the learned potential's, at the chemical potentials given, which are in the middle of any range that is left free, and against the pure element for any added atoms. That with no reservoir has each cell at the potentials that favour it least, of those that the two crystals allow. A relaxation has settled once its forces are under 0.12 eV/Å and the next step promises under 0.03 eV, or once they are under 0.35 eV/Å and two steps have gained under 0.03 eV.", "check_against_measurements": {"summary": "The calculated electron barriers were compared with 84 published values, for cleanly laid metals and a few silicides on 16 semiconductors, and their difference between two semiconductors under one contact was 0.42 eV off (root mean square), or 0.38 eV without two partly finished cases. Diamond, SiC, GaN and ZnO were then set aside, as their barriers had been 0.6 to 1.2 eV off in separate checks of changing the contact, and on the other eleven it was 0.30 eV off, against 0.58 eV for predicting none, with barriers that were 0.16 eV too low on average, and nearly 0.4 eV on ZnS, ZnTe and CdTe. The difference between two contacts on one III–V crystal was worse than predicting none, and so was that between two nitrides or other such compounds on Si or Ge. On Ge, counting a later comparison, six of the seven contacts that were calculated under 0.35 eV measure 0.49 to 0.60. The ordered alloys, InAs, GaSb, AlSb, AlP, BP, BAs, BeTe, CdSe, the polar faces of CdS, compound contacts on any of these but Si and Ge, hole barriers, interface energies and the effect of changing the face are unchecked.", "properties": {"electron barrier": {"bar": "missed, with an error in a change of 0.42 eV, against a bar of 0.40 and 1.50 for predicting no change, once two partly finished cases are counted", "least_change_taken_as_resolved": "0.45 eV"}}, "failed": {"a barrier's change between two contacts on one III–V crystal": "an error in a change of 0.22 eV, against a bar of 0.40 and 0.17 for predicting no change", "a barrier's change between two nitrides or other such compounds on Si or Ge": "an error in a change of 0.36 eV, against a bar of 0.40 and 0.26 for predicting no change"}}, "notes": ["arsenic's chemical potential is against its layers as r²SCAN relaxed them, which lie much further apart than in grey arsenic", "every interface is clean and at 0 K; the search lets the outer 3 to 4 Å of each crystal mix, which for a reactive metal can take up most or all of the contact, as that may be only 11 Å thick", "the search is short and can miss the lowest arrangement, and the barriers have no image lowering or band bending", "the k-mesh is shifted to leave out the zone's centre, so states at a band's very edge aren't sampled; a negative barrier means that the Fermi level lies in the band, and its size is rough", "VASP supplied the band edges' small steps from the k-mesh to the true extrema, and the spin–orbit shift"], "caution": "Some of these results are doubtful; see the notes after them.", "electron_barrier_eV": 0.12, "hole_barrier_eV": 1.1, "hse06_band_gap_eV": 1.23, "interface_energy_J_per_m2": 0.69, "interface_energy_with_no_reservoir_J_per_m2": 2.0, "values_are": "means over the cells", "cells_without_a_result": 0, "barrier_standard_error_eV": 0.24, "barrier_standard_error_is": "from the difference between a cell's two interfaces", "chemical_potentials_against_the_elements_eV": {"Ga": -0.45, "As": -0.45, "Zr": -1.07, "C": -1.07}, "cells": [{"contact_face": "(111)", "contact_strains_percent": [2.1, -1.7], "area_angstrom2": 48.2, "formula": "C25As24Ga23Zr32", "electron_barrier_eV": 0.12, "hole_barrier_eV": 1.1, "interface_energy_J_per_m2": 0.69, "rough_electron_barriers_at_the_semiconductors_upper_and_lower_faces_from_the_field_in_its_middle_eV": [0.37, -0.12], "depth_of_the_deepest_atom_whose_bonding_differs_from_the_bulks_angstrom": 4.0, "k_mesh": [6, 4, 1], "largest_force_eV_per_angstrom": 0.109, "relaxation_settled": true, "thickest_mixed_layer_angstrom": 1.8, "contact_atoms": 57, "contact_atoms_over_3.6_angstrom_from_the_semiconductors": 41, "structure_from_the_learned_potential": {"lattice_angstrom": [[4.01, 4.01, 0.0], [-8.019, 4.01, 0.0], [-1.713, 0.907, 38.514]], "species": ["Zr", "Zr", "Zr", "Zr", "Zr", "C", "C", "C", "C", "C", "Zr", "Zr", "Zr", "Zr", "Zr", "As", "As", "As", "Ga", "Ga", "Zr", "Zr", "Ga", "Ga", "Ga", "As", "As", "As", "Ga", "Ga", "Ga", "As", "As", "As", "Ga", "Ga", "Ga", "As", "As", "As", "Ga", "Ga", "Ga", "As", "As", "As", "Ga", "Ga", "Ga", "As", "As", "As", "Ga", "Ga", "Ga", "As", "As", "As", "Ga", "Ga", "Ga", "As", "As", "As", "Zr", "Zr", "Zr", "Zr", "Zr", "C", "C", "C", "C", "C", "Zr", "Zr", "Zr", "Zr", "Zr", "C", "C", "C", "C", "C", "Zr", "Zr", "Zr", "Zr", "Zr", "C", "C", "C", "C", "C", "Zr", "Zr", "Zr", "Zr", "Zr", "C", "C", "C", "C", "C"], "cartesian_positions_angstrom": [[-2.495, 1.718, -14.358], [0.744, 2.52, -14.338], [-1.692, 4.954, -14.336], [-4.076, 7.34, -14.296], [-4.894, 4.146, -14.297], [0.201, 4.426, -12.914], [-0.578, 1.16, -12.889], [-3.058, 3.63, -12.884], [-2.22, 6.817, -12.822], [-5.41, 6.003, -12.811], [-1.148, 3.042, -11.828], [-0.347, 6.276, -11.68], [2.054, 3.869, -11.677], [-3.542, 5.463, -11.613], [-6.765, 4.67, -11.591], [0.415, 2.709, -9.778], [-4.254, 7.53, -9.46], [-4.622, 4.018, -9.5], [-1.507, 4.457, -9.515], [-2.493, 1.998, -9.416], [-2.304, 6.51, -8.075], [-5.946, 5.891, -8.011], [2.405, 4.71, -7.516], [-0.218, 4.085, -7.292], [-4.596, 4.037, -6.518], [-3.958, 6.248, -5.766], [-0.087, 2.015, -5.908], [-3.998, 1.923, -5.628], [-2.005, 2.005, -4.253], [-2.005, 6.015, -4.253], [-6.015, 6.015, -4.253], [-2.005, 4.01, -2.835], [-6.015, 4.01, -2.835], [2.005, 4.01, -2.835], [0.0, 0.0, -1.418], [0.0, 4.01, -1.418], [-4.01, 4.01, -1.418], [0.0, 2.005, 0.0], [0.0, 6.015, 0.0], [-4.01, 6.015, 0.0], [-2.005, 6.015, 1.418], [2.005, 2.005, 1.418], [-2.005, 2.005, 1.418], [-6.015, 4.01, 2.835], [2.005, 4.01, 2.835], [-2.005, 4.01, 2.835], [0.0, 4.01, 4.253], [-4.01, 4.01, 4.253], [0.0, 0.0, 4.253], [0.01, 6.014, 5.678], [-4.009, 6.018, 5.675], [-0.017, 2.001, 5.671], [1.988, 2.02, 7.067], [-1.995, 6.026, 7.084], [-2.006, 1.985, 7.119], [-6.019, 4.041, 8.489], [-1.984, 4.018, 8.498], [1.971, 3.972, 8.551], [-4.002, 4.039, 9.859], [-4.005, 8.004, 9.894], [-0.037, 4.005, 9.991], [-3.962, 2.123, 11.352], [-3.728, 6.002, 11.354], [-0.231, 1.911, 11.369], [-1.519, 5.39, 13.414], [-3.92, 7.783, 13.421], [-4.679, 4.544, 13.418], [-2.253, 2.121, 13.44], [0.93, 2.941, 13.508], [-6.064, 3.201, 14.558], [-2.856, 3.995, 14.562], [-5.213, 6.399, 14.606], [0.364, 4.819, 14.603], [-0.383, 1.621, 14.686], [-4.163, 2.667, 16.075], [-3.369, 5.881, 16.079], [-0.952, 3.488, 16.085], [-6.56, 5.078, 16.089], [2.267, 4.29, 16.099], [-2.303, 2.132, 17.392], [0.912, 2.937, 17.401], [-4.697, 4.533, 17.393], [-1.498, 5.344, 17.39], [-3.9, 7.741, 17.397], [-6.042, 3.197, 18.775], [-2.836, 4.0, 18.772], [-0.426, 1.598, 18.782], [-5.24, 6.407, 18.781], [0.374, 4.803, 18.778], [-4.178, 2.656, 20.133], [-0.97, 3.458, 20.134], [-6.584, 5.062, 20.136], [-3.376, 5.863, 20.134], [2.239, 4.261, 20.137], [-3.916, 7.734, 21.494], [-4.72, 4.523, 21.488], [-2.312, 2.116, 21.488], [0.9, 2.92, 21.495], [-1.514, 5.321, 21.483], [-6.06, 3.184, 22.87], [-2.848, 3.984, 22.866], [-0.446, 1.576, 22.879], [-5.258, 6.387, 22.876], [0.36, 4.783, 22.87]]}, "structure_relaxed_in_r2scan": {"lattice_angstrom": [[4.01, 4.01, 0.0], [-8.019, 4.01, 0.0], [-1.699, 0.913, 38.459]], "species": ["Zr", "Zr", "Zr", "Zr", "Zr", "C", "C", "C", "C", "C", "Zr", "Zr", "Zr", "Zr", "Zr", "As", "As", "As", "Ga", "Ga", "Zr", "Zr", "Ga", "Ga", "Ga", "As", "As", "As", "Ga", "Ga", "Ga", "As", "As", "As", "Ga", "Ga", "Ga", "As", "As", "As", "Ga", "Ga", "Ga", "As", "As", "As", "Ga", "Ga", "Ga", "As", "As", "As", "Ga", "Ga", "Ga", "As", "As", "As", "Ga", "Ga", "Ga", "As", "As", "As", "Zr", "Zr", "Zr", "Zr", "Zr", "C", "C", "C", "C", "C", "Zr", "Zr", "Zr", "Zr", "Zr", "C", "C", "C", "C", "C", "Zr", "Zr", "Zr", "Zr", "Zr", "C", "C", "C", "C", "C", "Zr", "Zr", "Zr", "Zr", "Zr", "C", "C", "C", "C", "C"], "cartesian_positions_angstrom": [[-2.497, 1.729, -14.358], [0.733, 2.524, -14.35], [-1.696, 4.962, -14.342], [-4.091, 7.35, -14.306], [-4.902, 4.149, -14.308], [0.188, 4.435, -12.899], [-0.591, 1.183, -12.89], [-3.072, 3.634, -12.862], [-2.208, 6.825, -12.817], [-5.414, 6.014, -12.81], [-1.147, 3.053, -11.825], [-0.362, 6.288, -11.637], [2.02, 3.88, -11.678], [-3.552, 5.469, -11.623], [-6.769, 4.665, -11.565], [0.402, 2.662, -9.78], [-4.35, 7.526, -9.533], [-4.649, 4.061, -9.52], [-1.548, 4.495, -9.493], [-2.357, 1.962, -9.473], [-2.409, 6.611, -8.172], [-5.972, 5.896, -7.989], [2.416, 4.701, -7.496], [-0.163, 4.058, -7.291], [-4.628, 3.975, -6.522], [-3.962, 6.175, -5.774], [-0.083, 1.995, -5.867], [-3.996, 1.896, -5.612], [-2.005, 2.005, -4.253], [-2.005, 6.015, -4.253], [-6.015, 6.015, -4.253], [-2.005, 4.01, -2.835], [-6.015, 4.01, -2.835], [2.005, 4.01, -2.835], [0.0, 0.0, -1.418], [0.0, 4.01, -1.418], [-4.01, 4.01, -1.418], [0.0, 2.005, 0.0], [0.0, 6.015, 0.0], [-4.01, 6.015, 0.0], [-2.005, 6.015, 1.418], [2.005, 2.005, 1.418], [-2.005, 2.005, 1.418], [-6.015, 4.01, 2.835], [2.005, 4.01, 2.835], [-2.005, 4.01, 2.835], [0.0, 4.01, 4.253], [-4.01, 4.01, 4.253], [0.0, 0.0, 4.253], [0.019, 6.014, 5.674], [-4.003, 6.017, 5.672], [-0.012, 2.0, 5.664], [1.992, 2.014, 7.068], [-1.986, 6.019, 7.089], [-1.994, 1.981, 7.127], [-6.009, 4.035, 8.481], [-1.96, 4.014, 8.504], [1.988, 3.966, 8.544], [-3.987, 4.05, 9.858], [-3.989, 7.983, 9.91], [-0.003, 3.994, 10.022], [-3.98, 2.13, 11.336], [-3.712, 5.99, 11.351], [-0.272, 1.892, 11.357], [-1.519, 5.388, 13.438], [-3.946, 7.799, 13.426], [-4.682, 4.563, 13.44], [-2.273, 2.113, 13.458], [0.918, 2.948, 13.51], [-6.08, 3.188, 14.534], [-2.886, 3.992, 14.55], [-5.234, 6.41, 14.621], [0.36, 4.833, 14.622], [-0.383, 1.633, 14.683], [-4.162, 2.674, 16.103], [-3.378, 5.896, 16.098], [-0.951, 3.478, 16.108], [-6.582, 5.096, 16.106], [2.25, 4.283, 16.105], [-2.313, 2.144, 17.383], [0.905, 2.942, 17.403], [-4.71, 4.538, 17.377], [-1.508, 5.344, 17.371], [-3.902, 7.745, 17.382], [-6.046, 3.206, 18.768], [-2.839, 4.007, 18.769], [-0.435, 1.6, 18.778], [-5.247, 6.413, 18.771], [0.369, 4.806, 18.772], [-4.182, 2.666, 20.111], [-0.973, 3.466, 20.115], [-6.585, 5.069, 20.119], [-3.378, 5.872, 20.112], [2.237, 4.27, 20.122], [-3.917, 7.738, 21.455], [-4.72, 4.533, 21.451], [-2.312, 2.124, 21.45], [0.899, 2.925, 21.457], [-1.511, 5.331, 21.447], [-6.06, 3.194, 22.841], [-2.846, 3.996, 22.836], [-0.442, 1.588, 22.857], [-5.254, 6.401, 22.851], [0.363, 4.794, 22.84]]}}], "notes_on_the_results": {"notes": ["at electron barriers under 0.23 eV the Fermi level is inside r²SCAN's own conduction band, whose electrons may hold the barrier up", "in its cell the two crystals have mixed, so the interface isn't abrupt: the barrier there is that of the mixed layer found, and not of the contact's own crystal and face, and the interface energy includes the heat of that reaction, as far as this thin cell and short search let it go", "the search could add or remove atoms at the chemical potentials given, as if from a reservoir, and the interface energy includes what that gained; had the two crystals been their only source, with pure elements left over, the same cells would give 2.00 J/m², or less if those elements reacted in turn", "the calculated gap is 0.2 to 0.4 eV narrower than the measured one"]}, "run_times": ["structure search with the learned potential PET-MAD, 3 runs (104 to 185 atoms): 525 to 650 s each on 16 vCPUs (AMD EPYC, Intel Xeon).", "r²SCAN relaxation in our DFT code (104 atoms): 271 s on 16 vCPUs (AMD EPYC).", "r²SCAN single point in our DFT code (104 atoms): 355 s on 16 vCPUs (AMD EPYC)."]}